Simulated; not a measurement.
{"formula": "K2Eu(CO3)2", "space_group": "R-3m", "property": "magnetic ground state among collinear orders", "method": {"name": "r²SCAN", "program": "dft", "known_error": "On compounds whose moments are Eu's in our tests, it told rightly whether a magnet has a net moment or is an antiferromagnet in 40 of 65, gave a net moment to 25 of the 51 antiferromagnets, and gave moments to all 6 that have no magnetic order. Its competing phases and elements may have used any of our builds. Put on one zero, their energies agreed within 0.13 meV per atom in nine of ten, but about one magnetic run in fifty ended in another state."}, "notes": ["The moments are spins alone, and a site's is that within a sphere whose radius is about 0.4 of its atom's shortest bond.", "r²SCAN can make the volume of a compound of divalent Eu 5% too small.", "r²SCAN puts europium's filled 4f states too high, so the real gap may be much wider than r²SCAN's."], "caution": "Some of these results are doubtful; see the notes after them.", "structure": {"cell": {"a": 5.457, "c": 18.963}, "sites": [["K", "6c", 0, 0, 0.204], ["Eu", "3a", 0, 0, 0], ["C", "6c", 0, 0, 0.4178], ["O", "18h", 0.1364, 0.8636, 0.582]], "relaxed_in": "r²SCAN", "starting_structure": "a calculated one, made by putting other elements into a structure from the Materials Project or the Crystallography Open Database and relaxing it with the learned potential PET-OMat"}, "values": {"magnetic_order": "ferromagnetic", "kind_of_order_is_decided_in_this_method": false, "net_moment_μB_per_formula_unit": 7.0, "magnetisation_T": 0.5, "site_moments_μB": {"Eu": 6.73}, "list_of_orders": [{"order": "parallel spins", "energy_meV_per_magnetic_atom": 0}, {"order": "spins opposed in none of the Eu–Eu pairs at 5.46 Å and all at 7.06 Å", "energy_meV_per_magnetic_atom": 0.1}, {"order": "spins opposed in 2/3 of the Eu–Eu pairs at 5.46 Å and 1/3 at 7.06 Å", "energy_meV_per_magnetic_atom": 0.4}, {"order": "spins opposed in 2/3 of the Eu–Eu pairs at 5.46 Å and 2/3 at 7.06 Å", "energy_meV_per_magnetic_atom": 0.4}]}, "ground_state": {"method": "r²SCAN", "program": "dft", "energy_above_hull_meV_per_atom": 10}, "notes_on_the_results": {"notes": ["By their coarse meshes of k-points, the list's energies can be several meV off.", "The lowest orders that were compared lie within 1 meV per magnetic atom of each other, so in this method the crystal would order only below about 10 K, if at all, unless other pairs of spins couple more strongly.", "The magnetic order is undecided, since the lowest states are too close to rank with confidence. One of them has opposed spins and no net moment, and the values are for another.", "This is the lowest state found from four collinear starts. The list's distances and energies, per Eu, are from rougher runs with fewer k-points, on the structure relaxed from parallel spins. With the full k-points, and relaxed only where that promised a gain, the best other state lies 0.1 meV per Eu higher. The gap depends on the order: in r²SCAN and on the same k-points, another state, with opposed spins and no net moment, has a gap that is 0.09 eV wider."]}}